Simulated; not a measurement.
{"formula": "TlAg2AsO4", "space_group": "I-42m", "property": "refractive index and optical absorption", "method": {"name": "r²SCAN by independent particles, moved to HSE06's gap, without excitons, local fields, phonons or spin–orbit coupling", "program": "dft", "known_error": "In our tests on 54 crystals with direct gaps over 1.2 eV, it missed the refractive index measured below the gap by 3% on average, while Abbe numbers were about a quarter too high, and absorption near the edge was often only half the measured."}, "notes": ["If p, d or f levels of Tl form a band edge, spin–orbit coupling mixes them, which can brighten a weak or forbidden transition, though not one that parity forbids.", "The onsets share the error of HSE06's gap. In our tests on 80 compounds of Cu or Ag, HSE06 missed the measured gap by 0.35 eV on average, and was usually too narrow.", "Coordinates of k are in the reciprocal axes of the conventional cell.", "The remaining notes are on the crystal's structure and ground state.", "r²SCAN puts Cu's and Ag's filled d levels too high, so such a compound's gap is typically 0.8 to 1.5 eV too narrow, and can close."], "caution": "Some of these results are doubtful; see the notes after them.", "structure": {"cell": {"a": 5.87, "c": 7.334}, "sites": [["Tl", "2a", 0, 0, 0], ["Ag", "4d", 0, 0.5, 0.25], ["As", "2b", 0, 0, 0.5], ["O", "8i", 0.1683, 0.1683, 0.3676]], "relaxed_in": "r²SCAN", "starting_structure": "a calculated one from the Alexandria database"}, "values": {"refractive_index_at_long_wavelengths": 2.1, "electronic_permittivity": 4.41, "refractive_index_at_589_nm": 2.18, "refractive_index_at_589_nm_by_polarisation": {"across c": 2.19, "along c": 2.15}, "birefringence_at_long_wavelengths": 0.03, "birefringence_at_589_nm": 0.039, "abbe_number": 18, "onset_of_direct_absorption_at_1_per_μm_eV": 3.29, "onset_above_band_gap_eV": 0.25, "onset_of_direct_absorption_at_10_per_μm_eV": 4.14, "direct_absorption_at_589_nm_per_μm": 0, "efficiency_of_an_ideal_solar_cell_0.5_μm_thick_by_direct_absorption_percent": 2.0}, "ground_state": {"method": "r²SCAN", "program": "dft", "energy_above_hull_meV_per_atom": 0, "magnetic_order": "none"}, "notes_on_the_results": {"notes": ["Every transition is moved up by 1.07 eV, which makes the least direct gap 3.23 eV, as in HSE06. The band gap in HSE06 is 3.04 eV, and without phonons nothing is absorbed between the two.", "The transition across r²SCAN's least direct gap, at the zone-boundary point k = (0.5, 0, 0.5), is weak: its Kane energy 2|p|²/m is 0.22 eV, as a mean over polarisations (0.26 across c and 0.14 along c). The first transition at that point whose mean Kane energy is 1 eV or more lies 0.93 eV higher.", "The polarisations' onsets lie close together: their spread, from where one reaches 1 per μm to where all do, is 0.06 eV.", "Up to 10 eV, the mean ε₂, smoothed by 0.1 eV, has peaks of 4.8 at 4.9 eV, 4.9 at 7.3 eV and 3.5 at 9.0 eV.", "Sunlight (AM1.5G) offers 1.6 mA/cm² above the band gap of 3.04 eV, of which a film 500 nm thick on a mirror, with no reflection at its front, absorbs 0.8 by direct transitions. With only the radiative loss of a perfect absorber with that gap, a film's efficiency would be 2.0%.", "Spin–orbit coupling, which is left out, narrows the least direct gap by 0.10 eV, and may move the onsets by as much."]}, "run_times": {"this_property": ["HSE06 single point with band energies (8 atoms, 75 k-points, bands at 3 k-points): 21 s on 16 vCPUs (Intel Xeon).", "r²SCAN single point with independent-particle optics (8 atoms, 5×5×5 k-mesh, 72 bands, k·p interpolation between the k-points): 16 s on 4 vCPUs (AMD EPYC).", "r²SCAN single point with independent-particle optics (8 atoms, 5×5×5 k-mesh, 1 k-point for the optics, 13 empty bands): 6 s on 4 vCPUs (AMD EPYC).", "Together these used 7.1 vCPU-minutes."]}}